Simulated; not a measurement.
{"formula": "La6IrPt2N", "space_group": "P2_1/c", "property": "plasma frequency and Fermi velocity", "method": {"name": "r²SCAN", "program": "The DFT code and BoltzTraP2 26.3.1", "known_error": "In our tests on 28 metals, its plasma frequencies missed the measured ones by 13% in the median and were mostly too high, most of all in the magnets Fe and FeSn, at 1.7 and 2.6 times the measured."}, "notes": ["BoltzTraP2 interpolated the bands from 6072 irreducible k-points. The sums over the Fermi surface are at 300 K, without spin–orbit coupling. The plasma frequency is Drude's, unscreened. All electrons are taken to have one mean free path λ, which isn't calculated. Correlations that make electrons heavier are left out."], "values": {"plasma_frequency_eV": 1.6, "rms_fermi_velocity_1e5_m_per_s": 1.81, "resistivity_times_mean_free_path_1e-16_ohm_m2": 38.2, "lowest_plasma_frequency_eV": 1.45, "highest_plasma_frequency_eV": 1.79, "resistivity_times_mean_free_path_along_best_axis_1e-16_ohm_m2": 31.4, "resistivity_times_mean_free_path_along_worst_axis_1e-16_ohm_m2": 44.0}, "structure": {"cell": {"a": 6.913, "b": 7.52, "c": 12.389, "beta": 122.52}, "sites": [["La", "4e", 0.1298, 0.0436, 0.2608], ["La", "4e", 0.266, 0.6722, 0.0699], ["La", "4e", 0.3969, 0.1938, 0.0618], ["Ir", "2a", 0, 0, 0], ["Pt", "4e", 0.3064, 0.0997, 0.7611], ["N", "2d", 0.5, 0, 0.5]], "relaxed_in": "r²SCAN", "starting_structure": "a calculated one from the Alexandria database"}, "ground_state": {"method": "r²SCAN", "program": "dft", "energy_above_hull_meV_per_atom": 45, "magnetic_order": "none"}, "notes_on_the_results": {"notes": ["The plasma frequency is 1.79 eV at 9° from the normal to the bc plane, 1.54 at 9° from c and 1.45 along b, with a root mean square of 1.60. On their own k-mesh, these sums have 0.81 states per eV and atom at the Fermi level.", "The resistivity times λ is 31.4 × 10⁻¹⁶ Ω m² at 4° from the normal to the bc plane, 41.6 at 4° from c and 44.0 along b, with a harmonic mean of 38.2."]}, "run_times": {"this_property": ["r²SCAN single point with band energies, 21 runs (20 atoms, 90 k-points): from 43 s (bands at 45 k-points) to 6.4 min (bands at 759 k-points) on 16 vCPUs, summing to 60 min.", "BoltzTraP2, band interpolation and Boltzmann transport, 5 runs (20 atoms, 10 bands): from 3 s (45 irreducible k-points) to 21 s (2,198 irreducible k-points) on 4 vCPUs (Intel Xeon), summing to 36 s.", "BoltzTraP2, band interpolation and Boltzmann transport (20 atoms, 10 bands, 6,072 irreducible k-points): 91 s on 32 vCPUs (AMD EPYC).", "Together these used 17 vCPU-hours."]}}